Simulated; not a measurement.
{"formula": "Rb2CuTe2", "space_group": "C2/m", "property": "orbital make-up of the electronic states", "method": {"name": "r²SCAN+rVV10, with Löwdin's projections of the states", "program": "our DFT code", "known_error": "In our tests on 61 crystals, our DFT code and VASP agreed within 0.05 eV on a centre and 1 point on a share nine times in ten, but another choice of orbitals often changes a share by 10 to 60% of itself, and typically moves a centre by 0.1 eV, or by 0.3 for an early metal's d and 0.7 for a metal's p."}, "notes": ["Our DFT code projects the states on free atoms' orbitals, made orthogonal by Löwdin's method, and our own script averages over energy, so counts and shares are approximate.", "A shell's centre is the mean energy of the middle 80% of its filled states, over all its element's atoms, and its marks are the means around their 10% and 90% points. Its count includes its share of the bonds, so a formally empty shell has one too.", "Energies are from the Fermi level, and states are counted down to −12 eV, or −17 for Rb 4p, Te 5s and Te 5p. A shell may have gaps between its marks, so its centre is a mean and needn't be a level. Weight in a distant band can pull a mark far out, and the centre too.", "Densities of states are of both spins, and are converged to about 5%, except beside narrow peaks and in dips. Those at the Fermi level are averaged over about 0.1 eV, so beside a steep edge they take in its tail.", "The empty d shell of Rb isn't projected on, though those of Ca, Sr and Ba are. So the other atoms' figures take in part of that weight, and can read up to about a fifth higher than they would beside one of those three.", "The rest of the states lies in shells that aren't named, such as most elements' outer s, or in no orbital, as between the atoms. Most metals' empty p shells aren't projected on, so their neighbours' counts and shares take in part of that weight.", "These states are calculated without spin–orbit coupling, which would split Rb 4p and Te 5p."], "structure": {"cell": {"a": 13.433, "b": 4.274, "c": 13.16, "beta": 108.47}, "sites": [["Rb", "4i", 0.0826, 0, 0.4051], ["Rb", "4i", 0.331, 0, 0.874], ["Cu", "4i", 0.4042, 0, 0.1967], ["Te", "4i", 0.0597, 0, 0.884], ["Te", "4i", 0.3361, 0, 0.3493]], "relaxed_in": "r²SCAN+rVV10", "starting_structure": "a calculated one from the Alexandria database"}, "values": {"filled_shells": {"Rb 4p": {"electrons_per_atom": 6.0, "centre_eV": -11.44, "lower_mark_eV": -11.8, "upper_mark_eV": -11.0}, "Cu 3d": {"electrons_per_atom": 9.8, "centre_eV": -2.51, "lower_mark_eV": -3.3, "upper_mark_eV": -1.3}, "Te 5s": {"electrons_per_atom": 1.8, "centre_eV": -10.44, "lower_mark_eV": -11.6, "upper_mark_eV": -9.0}, "Te 5p": {"electrons_per_atom": 5.0, "centre_eV": -1.83, "lower_mark_eV": -3.7, "upper_mark_eV": -0.6}}, "states_at_the_fermi_level_per_eV_per_atom": 0.3, "mean_states_per_eV_per_atom_in_ranges_from_the_fermi_level": {"−1.5 to 0 eV": 0.85, "−0.3 to 0 eV": 0.26, "0 to 0.3 eV": 0.36, "0 to 1.5 eV": 0.13}, "shares_at_the_fermi_level_percent": {"Te 5p": 78, "Cu 3d": 16, "Te 5s": 1, "the rest": 5}, "states_at_the_fermi_level_per_eV_per_atom_of_its_element": {"Cu 3d": 0.23, "Te 5s": 0.01, "Te 5p": 0.58}}, "ground_state": {"method": "r²SCAN+rVV10", "program": "our DFT code", "energy_above_hull_meV_per_atom": 42, "magnetic_order": "none"}, "notes_on_the_results": {"notes": ["Within 1.5 eV of the Fermi level the density of states, per eV and atom and averaged over about 0.1 eV, is highest (1.70) at −0.85 eV. It stays above half of that from −1.53 to −0.63 eV, which reaches beyond those 1.5 eV. Within 1.5 eV of the Fermi level it is lowest (0.000) at +1.40 eV."]}, "run_times": {"this_property": ["Our DFT code, r²SCAN+rVV10 single point with density of states (10 atoms, 9×9×9 k-mesh, 17×17×17 k-mesh for the density of states): 5.8 min on 16 vCPUs (Intel Xeon)."]}}